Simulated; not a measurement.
{"formula": "Sc4SbSe2", "space_group": "Cmcm", "property": "pair of antisites", "of": {"defect": "Sb and Sc on each other's sites", "charge": 0}, "method": {"name": "r²SCAN supercell, relaxed in a fixed cell", "program": "dft", "known_error": "It wasn't checked against measurement; in our tests larger cells changed it by up to 0.52 eV, and may change it by more where the two atoms aren't neighbours or leave their sites."}, "notes": ["An element's sites are numbered in the order in which the structure lists them.", "The values leave out spin–orbit coupling."], "values": {"energy_to_exchange_two_nearby_atoms_eV": null}, "structure": {"cell": {"a": 3.904, "b": 12.578, "c": 12.69}, "sites": [["Sc", "4a", 0, 0, 0], ["Sc", "4c", 0, 0.4341, 0.25], ["Sc", "8f", 0, 0.2675, 0.6245], ["Sb", "4c", 0, 0.1036, 0.25], ["Se", "8f", 0, 0.3645, 0.058]], "relaxed_in": "r²SCAN", "starting_structure": "a calculated one from the Alexandria database"}, "ground_state": {"method": "r²SCAN", "program": "dft", "energy_above_hull_meV_per_atom": 65, "magnetic_order": "none"}, "notes_on_the_results": {"notes": ["Its energy isn't settled. A pair that lies 1.98 eV above the cheapest fails a check. Of the 31 atoms over 5.2 Å away, it moves 1 by more than the 0.5 Å that is allowed. The largest such move is Sc's 0.51 Å, so the supercell may be too small for it, or the crystal unstable. The crystal itself has a lower form, into which the defect lets it relax. With both atoms back on their own sites, the supercell of 70 atoms relaxes to 6 meV per atom under the crystal, or 0.40 eV in all. There Sc has moved furthest, by 0.42 Å, and to within 0.1 Å the space group is Cmc2_1. In a metal, so small a gain may come from the sampling of k-points. In a supercell of 70 atoms that repeats every 11.6 Å, the calculation gave 4.31 eV for the exchange of Sb–Sc2 (2.89 Å). The swap is set against the supercell relaxed without it, which lies 0.03 eV under the undistorted crystal. The cell's net moment changed by 1.08 μB. A lone swap's energy in this crystal may be very different, so nothing here counts as a value. A learned potential (PET-OMat) gave DFT its first guess. Sb–Sc1 (3.43 Å) doesn't count, since on relaxing one of the two atoms goes back to its own site. But the exchange of Sb–Sc1 (3.43 Å) then leaves another defect, with an atom of Sc 2.2 Å from the nearest Sc site. That takes only about 3.9 eV, on the relaxation's k-points and with no further check, so the crystal may disorder more easily than its swap suggests."]}, "run_times": {"this_property": ["The learned potential PET-OMat, relaxations of a supercell with an antisite pair, 2 runs (70 atoms): 76 s (1 defect position) and 2.0 min (3 defect positions) on 16 vCPUs.", "r²SCAN relaxation in a fixed cell, 10 runs (70 atoms, 16 k-points): from 77 s (5 steps) to 12 min (spin-polarised, 5 steps) on 16 vCPUs (AMD EPYC), summing to 51 min.", "r²SCAN single point, 6 runs (70 atoms): from 4.1 min (16 k-points, spin-polarised) to 22 min (90 k-points, spin-polarised) on 16 vCPUs, summing to 66 min.", "r²SCAN single point, 2 runs (14 atoms): 11 s (80 k-points) and 41 s (450 k-points) on 4 vCPUs (Intel Xeon 6975P-C).", "r²SCAN single point, 4 runs (70 atoms): from 9 s to 14 s (both of those: 16 k-points, spin-polarised) on one H100 GPU, summing to 42 s.", "Together these used 32 vCPU-hours and 42 s of an H100.", "Its runs, timed or not, include those on the perfect crystal."]}}